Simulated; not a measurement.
{"material": "amorphous Si₀.₇Zr₀.₃O₂ on monolayer WS₂", "family": "amorphous insulators on monolayer channels", "design": {"channel": "WS2", "host": "Si", "guest": "Zr", "share": 0.3, "nitrogen": 0}, "what": "one cell of amorphous Si₀.₇Zr₀.₃O₂", "formula": "Zr11O74Si26", "method": "Quenched from the melt with the learned potential PET-MAD, which also gave the vibrations, and relaxed with its cell in r²SCAN (our DFT code). The gap with vibrations is from one snapshot, so its difference from the gap at rest is noisy. A gap is at Γ. It passes over one filled level for every 20 anions, and up to as many empty ones that are spread over fewer than ten atoms. The optical permittivity is from r²SCAN in VASP.", "check_against_measurements": {"summary": "This method failed its check, against 20 barriers for holes by photoemission on MoS₂ and WS₂ of one or more layers. A change of insulator was 1.31 eV off (root mean square), where 0.5 was allowed and predicting no change gives 1.28. The values were 1.0 eV off, and the worst, one each of TiO₂ and ZnO, 2.5 eV. Three changes of channel on silica were 0.95 eV off, against 0.57. Six conduction edges by internal photoemission were from 0.4 eV too low to 1.4 eV too high. These figures are from before hydrogen was tethered to the anions in the melt. The channel's gap, which the barrier for electrons subtracts, is unchecked, as are the density, the permittivity and the bonds.", "properties": {}}, "caveats": ["By our own rule, a cell is partly crystallised if its cations' strongest Bragg peak is over half a perfect crystal's. Glassy ones have 0.15 to 0.4 of it, and some lie between.", "The hybrid's gaps of these glasses can miss those of real films by about 2 eV either way. Silica's is 9.9 eV against a measured 8.9 (Afanas'ev and Stesmans, 2000)."], "quench_ps": 13.8, "partly_crystallised": false, "density_g_cm3": 2.906, "optical_permittivity_zz": 2.623, "gap_ev": {"r2scan": 4.947, "hse06": 6.056, "dielectric_dependent_pbe0": 8.162, "dielectric_dependent_pbe0_with_vibrations": 8.13}, "cations": {"Si": {"anions_around": 4.0, "median_bond_angstrom": 1.622}, "Zr": {"anions_around": 5.727, "median_bond_angstrom": 2.05}}, "largest_force_left_ev_angstrom": 0.029, "structure_from_learned_potential": {"lattice_angstrom": [[11.938, 0.0, 0.0], [0.0, 11.938, 0.0], [0.0, 0.0, 11.938]], "sites_fractional": [["O", 0.1154, 0.1245, 0.0009], ["O", 0.1211, 0.8665, 0.2194], ["O", 0.6962, 0.3755, 0.9265], ["O", 0.5228, 0.3433, 0.4064], ["Si", 0.2119, 0.049, 0.5924], ["Si", 0.7332, 0.1584, 0.6207], ["Si", 0.8859, 0.2852, 0.2012], ["Si", 0.7683, 0.4331, 0.0246], ["O", 0.3468, 0.222, 0.0564], ["O", 0.0761, 0.0648, 0.5881], ["O", 0.9235, 0.39, 0.747], ["Si", 0.5456, 0.4994, 0.6393], ["O", 0.6839, 0.0316, 0.6211], ["O", 0.9159, 0.9353, 0.6513], ["O", 0.6488, 0.4496, 0.5625], ["Zr", 0.5861, 0.2797, 0.8359], ["Si", 0.454, 0.7517, 0.3156], ["O", 0.897, 0.0822, 0.0365], ["O", 0.2756, 0.051, 0.4749], ["Si", 0.4078, 0.3583, 0.4821], ["O", 0.7935, 0.9686, 0.851], ["Si", 0.9648, 0.38, 0.8759], ["O", 0.7911, 0.7832, 0.7356], ["Si", 0.4956, 0.7375, 0.5621], ["O", 0.3762, 0.0108, 0.2006], ["O", 0.8833, 0.6722, 0.8998], ["Si", 0.994, 0.175, 0.0117], ["O", 0.6873, 0.5365, 0.0556], ["O", 0.5916, 0.0981, 0.2865], ["O", 0.9282, 0.3395, 0.3147], ["O", 0.0848, 0.4468, 0.4143], ["O", 0.4941, 0.6961, 0.4338], ["O", 0.5604, 0.9321, 0.7806], ["Si", 0.6483, 0.3518, 0.4702], ["O", 0.7192, 0.359, 0.3576], ["O", 0.807, 0.1678, 0.2166], ["O", 0.036, 0.5517, 0.639], ["O", 0.4339, 0.4509, 0.5779], ["O", 0.5561, 0.4566, 0.7666], ["Si", 0.9179, 0.4844, 0.6508], ["Zr", 0.5708, 0.5374, 0.9314], ["Zr", 0.9834, 0.9072, 0.3293], ["O", 0.6729, 0.6343, 0.8453], ["O", 0.1593, 0.7287, 0.6538], ["O", 0.3444, 0.8266, 0.3421], ["O", 0.4547, 0.6561, 0.9743], ["O", 0.8696, 0.948, 0.2134], ["O", 0.503, 0.9083, 0.0158], ["Zr", 0.3102, 0.5723, 0.1473], ["O", 0.8976, 0.4257, 0.5284], ["Zr", 0.6375, 0.9871, 0.9175], ["Si", 0.1653, 0.588, 0.6414], ["O", 0.2546, 0.7355, 0.0851], ["O", 0.4328, 0.6581, 0.2217], ["O", 0.229, 0.5417, 0.752], ["O", 0.0903, 0.4285, 0.8807], ["O", 0.235, 0.927, 0.0294], ["Zr", 0.2546, 0.9659, 0.333], ["Si", 0.7926, 0.6621, 0.795], ["O", 0.5509, 0.8376, 0.2701], ["Zr", 0.2494, 0.0934, 0.0965], ["Si", 0.8178, 0.0458, 0.1398], ["Si", 0.3999, 0.1632, 0.6465], ["O", 0.2195, 0.5618, 0.2883], ["O", 0.5666, 0.8516, 0.5748], ["O", 0.9485, 0.0487, 0.4123], ["Zr", 0.5384, 0.9753, 0.187], ["O", 0.5897, 0.1376, 0.9257], ["O", 0.9593, 0.2479, 0.9036], ["O", 0.0263, 0.2484, 0.4855], ["Si", 0.4304, 0.3271, 0.07], ["Si", 0.2094, 0.4964, 0.4051], ["O", 0.3098, 0.8071, 0.8179], ["O", 0.3029, 0.3977, 0.4087], ["Si", 0.1711, 0.5374, 0.88], ["O", 0.3878, 0.2376, 0.5345], ["O", 0.1749, 0.0858, 0.2398], ["O", 0.3807, 0.4251, 0.1477], ["Si", 0.9813, 0.3659, 0.4365], ["Si", 0.8667, 0.8913, 0.7691], ["O", 0.5444, 0.6349, 0.6357], ["Si", 0.9741, 0.128, 0.5184], ["Si", 0.5689, 0.965, 0.6495], ["Si", 0.0016, 0.739, 0.911], ["O", 0.9895, 0.2594, 0.1212], ["O", 0.2104, 0.922, 0.6501], ["O", 0.041, 0.7907, 0.0313], ["O", 0.8656, 0.1532, 0.5934], ["Si", 0.1563, 0.832, 0.0926], ["O", 0.1235, 0.9038, 0.4352], ["O", 0.8927, 0.4489, 0.9703], ["Zr", 0.038, 0.8567, 0.5733], ["O", 0.6949, 0.0074, 0.0943], ["O", 0.6703, 0.2281, 0.5213], ["O", 0.4642, 0.0462, 0.6186], ["O", 0.9865, 0.8445, 0.8251], ["Si", 0.273, 0.8066, 0.6894], ["O", 0.3699, 0.7666, 0.6075], ["O", 0.9411, 0.8026, 0.4518], ["O", 0.0985, 0.6535, 0.875], ["O", 0.7064, 0.2235, 0.7344], ["Zr", 0.6401, 0.2488, 0.2549], ["O", 0.8278, 0.5747, 0.6953], ["O", 0.5434, 0.2834, 0.134], ["Zr", 0.3765, 0.8007, 0.9718], ["O", 0.4571, 0.2328, 0.743], ["O", 0.4758, 0.3815, 0.9532], ["O", 0.2246, 0.5682, 0.5219], ["O", 0.2482, 0.5341, 0.9875], ["O", 0.7864, 0.3571, 0.1397], ["O", 0.271, 0.1309, 0.6804]]}, "structure_after_r2scan": {"lattice_angstrom": [[12.019, 0.024, 0.373], [0.024, 12.28, -0.059], [0.373, -0.059, 11.309]], "sites_fractional": [["O", 0.137, 0.1356, 0.977], ["O", 0.1073, 0.8847, 0.2194], ["O", 0.7084, 0.2926, 0.9473], ["O", 0.5447, 0.3211, 0.4323], ["Si", 0.1985, 0.0486, 0.6078], ["Si", 0.7277, 0.1385, 0.6536], ["Si", 0.8928, 0.2825, 0.1937], ["Si", 0.7566, 0.395, 0.0152], ["O", 0.3336, 0.2692, 0.099], ["O", 0.0713, 0.0892, 0.6159], ["O", 0.96, 0.3936, 0.7237], ["Si", 0.5455, 0.5164, 0.6306], ["O", 0.6818, 0.0362, 0.5804], ["O", 0.9215, 0.9229, 0.637], ["O", 0.6549, 0.46, 0.5599], ["Zr", 0.568, 0.2337, 0.8819], ["Si", 0.4458, 0.7914, 0.2916], ["O", 0.9238, 0.0734, 0.024], ["O", 0.2588, 0.0621, 0.4777], ["Si", 0.4177, 0.3542, 0.491], ["O", 0.8012, 0.9353, 0.8565], ["Si", 0.9709, 0.3667, 0.8619], ["O", 0.7978, 0.7631, 0.7212], ["Si", 0.497, 0.7485, 0.5338], ["O", 0.3725, 0.0349, 0.1914], ["O", 0.8712, 0.6825, 0.916], ["Si", 0.0099, 0.1713, 0.9884], ["O", 0.6699, 0.4928, 0.0326], ["O", 0.5983, 0.109, 0.2829], ["O", 0.9424, 0.3443, 0.3021], ["O", 0.1112, 0.4161, 0.4087], ["O", 0.4848, 0.7126, 0.3974], ["O", 0.5679, 0.9332, 0.7559], ["Si", 0.661, 0.337, 0.5101], ["O", 0.7462, 0.302, 0.4037], ["O", 0.8188, 0.1668, 0.2089], ["O", 0.0327, 0.5837, 0.6342], ["O", 0.4387, 0.4564, 0.577], ["O", 0.5439, 0.4873, 0.7677], ["Si", 0.9276, 0.4967, 0.6462], ["Zr", 0.5464, 0.5425, 0.9334], ["Zr", 0.9675, 0.9138, 0.3389], ["O", 0.6619, 0.6474, 0.8653], ["O", 0.1793, 0.723, 0.6544], ["O", 0.3346, 0.8548, 0.3418], ["O", 0.4253, 0.6567, 0.9615], ["O", 0.8658, 0.9525, 0.2131], ["O", 0.5169, 0.8993, 0.0028], ["Zr", 0.3099, 0.5986, 0.1297], ["O", 0.9116, 0.4487, 0.5141], ["Zr", 0.6424, 0.9822, 0.8981], ["Si", 0.1679, 0.589, 0.6419], ["O", 0.2273, 0.7413, 0.0727], ["O", 0.4162, 0.7251, 0.1737], ["O", 0.2166, 0.5305, 0.7538], ["O", 0.0868, 0.4167, 0.8999], ["O", 0.2403, 0.9367, 0.0342], ["Zr", 0.2381, 0.9828, 0.3289], ["Si", 0.7855, 0.6587, 0.8089], ["O", 0.5431, 0.8774, 0.2551], ["Zr", 0.2575, 0.121, 0.0917], ["Si", 0.8287, 0.0471, 0.1281], ["Si", 0.3968, 0.1525, 0.654], ["O", 0.2365, 0.5555, 0.2845], ["O", 0.5734, 0.8565, 0.538], ["O", 0.9433, 0.0534, 0.4288], ["Zr", 0.5373, 0.0097, 0.1628], ["O", 0.5381, 0.1093, 0.9846], ["O", 0.9715, 0.2358, 0.8732], ["O", 0.0031, 0.2502, 0.4946], ["Si", 0.4365, 0.3533, 0.0944], ["Si", 0.2274, 0.4796, 0.3987], ["O", 0.3123, 0.8177, 0.8201], ["O", 0.3314, 0.3927, 0.3964], ["Si", 0.159, 0.5263, 0.8905], ["O", 0.3767, 0.2464, 0.5573], ["O", 0.1662, 0.1025, 0.2324], ["O", 0.4257, 0.4819, 0.1273], ["Si", 0.9895, 0.3639, 0.4308], ["Si", 0.8708, 0.8681, 0.7567], ["O", 0.5432, 0.6456, 0.6045], ["Si", 0.9681, 0.1303, 0.5406], ["Si", 0.5698, 0.9668, 0.6177], ["Si", 0.9958, 0.7348, 0.9112], ["O", 0.9917, 0.2623, 0.096], ["O", 0.1978, 0.9186, 0.652], ["O", 0.034, 0.8153, 0.0164], ["O", 0.8593, 0.1482, 0.6315], ["Si", 0.1463, 0.8484, 0.0842], ["O", 0.11, 0.9118, 0.4449], ["O", 0.8743, 0.4268, 0.9461], ["Zr", 0.0404, 0.8222, 0.5719], ["O", 0.7096, 0.0194, 0.0755], ["O", 0.6666, 0.2536, 0.6201], ["O", 0.4648, 0.0469, 0.5964], ["O", 0.9932, 0.8129, 0.7932], ["Si", 0.276, 0.8152, 0.6877], ["O", 0.3774, 0.787, 0.5953], ["O", 0.9452, 0.7854, 0.4435], ["O", 0.0823, 0.6359, 0.8947], ["O", 0.6853, 0.1226, 0.7923], ["Zr", 0.6499, 0.2532, 0.2694], ["O", 0.8256, 0.5578, 0.719], ["O", 0.5358, 0.3057, 0.1699], ["Zr", 0.3774, 0.8119, 0.9807], ["O", 0.4591, 0.2037, 0.761], ["O", 0.4859, 0.367, 0.9558], ["O", 0.2312, 0.5536, 0.5193], ["O", 0.2403, 0.524, 0.9947], ["O", 0.7858, 0.3552, 0.1521], ["O", 0.2733, 0.1113, 0.7003]]}, "run_times": ["r²SCAN and HSE06 on the channel in our DFT code, 2 runs (3 to 12 atoms): 22 to 28 s each on 16 vCPUs (AMD EPYC, Intel Xeon).", "melt, quench and vibrations of the glass with PET-MAD, 6 runs (111 atoms): 1,100 to 2,789 s each on 4 vCPUs (AMD EPYC, Intel Xeon).", "r²SCAN relaxation of the glass in our DFT code, 6 runs (111 atoms): 137 to 367 s each on 16 vCPUs (AMD EPYC, Intel Xeon).", "levels of the glass in our DFT code, once with HSE06 and twice with dielectric-dependent PBE0, 6 runs (111 atoms): 236 to 490 s each on 16 vCPUs (AMD EPYC, Intel Xeon).", "melt and quench of the film with PET-MAD, 16 runs (132 atoms): 725 to 1,643 s each on 4 vCPUs (AMD EPYC, Intel Xeon).", "relaxation of the sheet on the film with PET-MAD and D3, 16 runs (168 atoms): 282 to 902 s each on 4 vCPUs (AMD EPYC, Intel Xeon).", "r²SCAN+rVV10 relaxation of the stack in our DFT code, 16 runs (168 atoms): 51 to 141 s each on 16 vCPUs (AMD EPYC, Intel Xeon)."]}